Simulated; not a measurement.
{"formula": "CrBO3", "space_group": "R-3c", "property": "a calculation that gave no result", "of": {"calculation": "a search for hops corrected in HSE06", "settings": {"ion": "Cr", "by": "vacancy", "directions": 1}}, "method": {"name": "a search for hops corrected in HSE06, for the crystal as relaxed in r²SCAN+U (U = 1 eV on Cr)", "program": "dft"}, "notes": ["The remaining notes are on the crystal's structure and ground state.", "In our tests on oxides, the gap in r²SCAN with a U missed measured ones by 0.5 eV on average, and was about as often too wide as too narrow.", "r²SCAN+U can choose the wrong magnetic order, or give one to a crystal that really has none."], "caution": "The crystal's structure or ground state is in some doubt; see the notes after the results.", "structure": {"cell": {"a": 4.585, "c": 14.305}, "sites": [["Cr", "6b", 0, 0, 0], ["B", "6a", 0, 0, 0.25], ["O", "18e", 0.3, 0, 0.25]], "relaxed_in": "r²SCAN+U (U = 1 eV on Cr)", "starting_structure": "a measured one from the Crystallography Open Database"}, "ground_state": {"method": "r²SCAN+U", "program": "dft", "energy_above_hull_meV_per_atom": 0, "magnetic_order": "ferromagnetic", "kind_of_order_is_decided_in_this_method": false}, "notes_on_the_results": {"notes": ["No barrier is given for Cr by vacancies, since HSE06's saddle wasn't reached in 10 steps. The search ran in the learned potential PET-OMat, in a supercell of 80 atoms that repeats every 9.2 Å, with the crystal's lattice held. The vacancy is made by removing Cr³⁺, against a uniform background charge. A real vacancy may take a lower charge than that. The lattice is r²SCAN+U's, and HSE06's own could give another barrier. r²SCAN+U by the DFT code ran first, and put the saddle that seems to limit the path at 3.88 eV, with no correction for the cell's size. That isn't HSE06's value. Energies are counted from the vacancy's lowest form, and the potential's values, with the same correction for the cell's size, are in brackets. Those values and all of the potential's other figures below come from structures that the potential relaxed and DFT didn't. The hop calculated in HSE06 is one of 3.56 Å along ⟨2 −2 1⟩, with its saddle at 4.56 eV (3.63). DFT's steps broke off before they had settled the saddle at 4.56 eV, so that energy is only the last step's, and is no result. The potential's own energies, on structures that it relaxed and DFT didn't, give 3.63 eV. Taken as they stand, DFT's give a path in all three directions at 4.56 eV, which includes −0.21 eV for the cell's size, from structures that the potential relaxed and DFT didn't. That figure comes from a run that broke down, so it is no result. For such a defect a potential can be much farther from DFT than for a simple ion in a salt. In the supercell the potential has 3.84 eV for the saddle that limits its own easiest path, and on the same structures, with no atom moved, a second potential, MACE-MPA-0, has 3.65 eV.", "The remaining notes are on the crystal's structure and ground state.", "The magnetic order is undecided, since the lowest states are too close to rank with confidence.", "The gap depends on the order: in r²SCAN+U and on the same k-points, another state, with opposed spins and no net moment, has a gap that is 0.26 eV wider."]}, "run_times": {"this_calculation": ["PBEsol+U single point (10 atoms, 25 k-points, spin-polarised): 4 s on 4 vCPUs (AMD EPYC).", "HSE06 single point, 15 runs (spin-polarised): from 11 s (10 atoms, 4×4×4 k-mesh) to 1.7 min (79 atoms, 1 k-point, charged cell) on 16 vCPUs (AMD EPYC), summing to 18 min.", "r²SCAN+U single point, 6 runs (spin-polarised): from 5 s (10 atoms, 4×4×4 k-mesh) to 31 s (79 atoms, 1 k-point, charged cell) on 4 vCPUs (AMD EPYC), summing to 2.5 min.", "The learned potential PET-OMat, relaxations and nudged elastic bands for a vacancy's hops, then single points of the smaller cell in MACE-MPA-0 (79 atoms, at least 1 path, minima and saddles relaxed again with 319 atoms): 3.5 min on 16 vCPUs (AMD EPYC).", "The learned potential PET-OMat, finite-difference Hessian to precondition DFT's steps, 2 runs (79 atoms): 56 to 61 s each on 4 vCPUs (AMD EPYC).", "r²SCAN+U single point, 2 runs (79 atoms, 1 k-point, spin-polarised, charged cell): 36 to 43 s each on 4 vCPUs (AMD EPYC).", "Together these used 6.1 vCPU-hours."]}}